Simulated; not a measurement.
{"formula": "LiVF3", "space_group": "R3c", "property": "relaxed structure and formation energy", "method": {"name": "r²SCAN+U (U = 1 eV on V)", "program": "dft", "known_error": "On oxides and halides with a U in our tests, it missed measured formation enthalpies by 0.03 eV per atom and volumes by 1% on average. Its competing phases and elements may have used any of our builds. Put on one zero, their energies agreed within 0.13 meV per atom in nine of ten, but about one magnetic run in fifty ended in another state."}, "notes": ["A learned potential took the relaxation's first steps, and DFT finished it. No distortion of lower symmetry was looked for, except any that an order of spins or orbitals brings, so the crystal may be unstable against one.", "The hull is built from a list of measured and predicted phases of these elements, in the same method. Most of those were relaxed by a learned potential and then loosely by DFT, which in a few left the potential's cell as it was.", "The energies of the metals with a U, and of O₂, F₂ and Cl₂, each have a shift that is fitted to measured formation enthalpies.", "In our tests on fluorides of Cr and Co, the method favoured the metal's higher valence by about 0.2 eV per metal atom, which bears on the energy above the hull.", "The formation energy is relative to bcc Li, V's fitted energy and F₂'s fitted energy.", "The relaxed crystal is itself among the listed phases, one from the Materials Project.", "In our tests on five chlorides and bromides, the gap in r²SCAN with a U was up to 1.5 eV too narrow. We have tested no fluoride, whose gap may be several eV too narrow.", "r²SCAN+U can choose the wrong magnetic order, or give one to a crystal that really has none."], "structure": {"cell": {"a": 5.167, "c": 14.115}, "sites": [["Li", "6a", 0, 0, 0], ["V", "6a", 0, 0, 0.2074], ["F", "18b", 0.0074, 0.3165, 0.1146]], "relaxed_in": "r²SCAN+U (U = 1 eV on V)", "before_relaxation": {"source": "a calculated one from the Materials Project", "space_group": "R3c", "cell": {"a": 5.152, "c": 14.008}, "sites": [["Li", "6a", 0, 0, 0], ["V", "6a", 0, 0, 0.2065], ["F", "18b", 0.01, 0.317, 0.1129]]}}, "values": {"formation_energy_eV_per_atom": -3.048, "energy_above_hull_meV_per_atom": 23, "band_gap_eV": 2.69, "gap_is_direct": true, "least_direct_gap_eV": 2.69, "density_g_per_cm3": 3.51, "volume_Å3_per_atom": 10.88, "magnetic_order": "ferromagnetic", "kind_of_order_is_decided_in_this_method": true, "net_moment_μB_per_formula_unit": 3.0, "dimensions_of_bonding": 3, "is_polar": true, "nearest_neighbours_Å": {"Li–F": 1.9, "V–F": 2.08}, "neighbours": {"Li": "6 F (3 at 1.90 and 3 at 2.29 Å) [LiF₆ octahedron, uneven bonds, angles 75 to 106°]", "V": "6 F (3 at 2.08 and 3 at 2.09 Å) [VF₆ octahedron, angles 85 to 97°]", "F": "2 Li at 1.90 and 2.29 Å and 2 V at 2.08 and 2.09 Å"}, "shortest_distances_of_other_pairs_Å": {"Li–V": 2.93, "Li–Li": 3.8, "V–V": 3.8}, "lowest_mixture_of_other_formulas": [{"formula": "VF2", "space_group": "P4_2/mnm", "share_of_atoms": 0.6, "formation_energy_eV_per_atom": -2.998, "structure_is_from": "the Materials Project"}, {"formula": "LiF", "space_group": "Fm-3m", "share_of_atoms": 0.4, "formation_energy_eV_per_atom": -3.182, "structure_is_from": "the Materials Project"}], "energy_above_that_mixture_meV_per_atom": 23}, "notes_on_the_results": {"notes": ["Through its 6 F, Li shares a face with 1 V, edges with 3 V, and corners with 6 Li (Li–F–Li 130°) and 3 V. Through its 6 F, V shares a face with 1 Li, edges with 3 Li, and corners with 3 Li and 6 V (V–F–V 132°).", "Another structure of this formula, one built by analogy in space group P6_322, lies 3 meV per atom below the crystal, which counts as a tie, and its volume is about 4% smaller.", "The gap depends on the magnetic order: on the k-points of the final runs in r²SCAN+U, an order with opposed spins at +1.2 meV per V has a gap about 0.3 eV wider than the given order's.", "Occupations of the d shells' natural orbitals, out of 1 for each spin, with U = 1 eV on V: V, majority 1.00 × 3, 0.11 × 2 and minority 0.09 × 2, 0.03 × 3.", "The band gap is direct, at Γ. Both edges of the gap belong to the majority spin."]}, "run_times": {"relaxation_and_ground_state": ["r²SCAN+U single point, 4 runs (spin-polarised): from 7 s (10 atoms, 108 k-points) to 35 s (20 atoms, 216 k-points) on 4 vCPUs, summing to 77 s.", "r²SCAN+U single point (40 atoms, 108 k-points, spin-polarised): 34 s on 16 vCPUs (AMD EPYC).", "r²SCAN+U relaxation (10 atoms, 108 k-points, spin-polarised, 6 steps): 9 s on 4 vCPUs (Intel Xeon 6975P-C).", "r²SCAN+U single point (10 atoms, 108 k-points, light settings): 10 s on 4 vCPUs (Intel Xeon).", "r²SCAN+U single point, 7 runs (spin-polarised, light settings): from 13 s (10 atoms, 128 k-points) to 32 s (20 atoms, 54 k-points) on 4 vCPUs (Intel Xeon), summing to 2.4 min.", "r²SCAN+U single point, 2 runs (spin-polarised, light settings): 10 s (20 atoms, 64 k-points) and 19 s (40 atoms, 32 k-points) on 16 vCPUs (Intel Xeon).", "r²SCAN+U single point with band energies, 2 runs (10 atoms, 432 k-points, spin-polarised): 12 s (bands at 3 k-points) and 32 s (bands at 65 k-points) on 4 vCPUs.", "Together these used 36 vCPU-minutes."]}}